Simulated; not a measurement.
{"series": "Capture at the levels of Be_Ga–Be_Ga in wurtzite GaN", "what_changes": "the charge", "about": "These values are gathered from the members' own records, and the series may have further members that aren't given here. A pair of members is compared in the methods that have both. The methods disagree on it if two put it in opposite orders, each by more than any stated margin, and it's otherwise too close to tell if one is within that margin. Signs are counted likewise. A percentage is null where the mean size is within the margin. Agreement between methods doesn't show that they're right.", "quantities": [{"quantity": "the level above the valence band, in eV", "methods_and_checks": ["DFT, in supercells of 120 to 224 sites, with the screened hybrid HSE06, r²SCAN with 1/ε∞ of exact exchange (DD-r²SCAN), the middle-range hybrid HISS and plain r²SCAN. Each has its own band edges and its own curves, along the line between the two charges' minima. A small v is a vacancy. HSE06's levels passed their lab check, missing 55 measured ones, mostly in Si, Ge and GaN, by 0.13 eV on average (10% of the gap), while HISS's and r²SCAN's failed it. HSE06's differences within a host missed by 0.14 eV, nearly their own mean size, its only three in oxides were about 0.4 eV too shallow, and no gate oxide or silicon nitride was checked."], "members": [{"member": "(+1/0)", "note": "0 is never the stable charge.", "HSE06": 0.68, "DD-r²SCAN": 0.9, "HISS": 1.06, "r²SCAN": 0.11}, {"member": "(0/-1)", "note": "0 is never the stable charge. Its own record has further notes. It's outside the gap in r²SCAN.", "HSE06": 0.59, "DD-r²SCAN": 0.55, "HISS": 0.82}, {"member": "(-1/-2)", "note": "Its own record has further notes.", "HSE06": 1.24, "DD-r²SCAN": 1.55, "HISS": 1.74, "r²SCAN": 0.71}]}, {"quantity": "the mean of the two charges' relaxation energies, in eV", "methods_and_checks": ["DFT, in supercells of 120 to 224 sites, with the screened hybrid HSE06, r²SCAN with 1/ε∞ of exact exchange (DD-r²SCAN), the middle-range hybrid HISS and plain r²SCAN. Each has its own band edges and its own curves, along the line between the two charges' minima. A small v is a vacancy. These missed their lab check: 20 in HSE06, mostly in GaN, were too large by 0.17 eV on average (53% of their mean), as an offset and not a factor, though changes within a host were good to 28%."], "members": [{"member": "(+1/0)", "note": "0 is never the stable charge. HSE06's, DD-r²SCAN's and r²SCAN's rest on an extended curve.", "HSE06": 1.1, "DD-r²SCAN": 1.16, "HISS": 1.24, "r²SCAN": 0.98}, {"member": "(0/-1)", "note": "0 is never the stable charge. Its own record has further notes. HSE06's, DD-r²SCAN's and r²SCAN's rest on an extended curve. In HISS the relaxation energy of Be_Ga–Be_Ga(-1) is from a calculated point that the curves leave out, where the carrier has partly spread. In r²SCAN the relaxation energy of Be_Ga–Be_Ga(0) is from a calculated point that the curves leave out, where the carrier has partly spread.", "DD-r²SCAN": 2.35, "HISS": 2.6, "r²SCAN": 1.8}, {"member": "(-1/-2)", "note": "Its own record has further notes. HSE06's, DD-r²SCAN's, HISS's and r²SCAN's rest on an extended curve.", "HSE06": 1.24, "DD-r²SCAN": 1.32, "HISS": 1.46, "r²SCAN": 0.99}]}, {"quantity": "the classical barrier to capturing an electron, in eV, where the level is in the gap and the curves give one under 2.5", "methods_and_checks": ["DFT, in supercells of 120 to 224 sites, with the screened hybrid HSE06, r²SCAN with 1/ε∞ of exact exchange (DD-r²SCAN), the middle-range hybrid HISS and plain r²SCAN. Each has its own band edges and its own curves, along the line between the two charges' minima. A small v is a vacancy. These missed their lab check: half of 16 in HSE06 were 0.12 to 2.3 eV where the measured activation energy is under 0.09, so a high one doesn't show that the real capture is slow."], "members": [{"member": "(+1/0)", "note": "0 is never the stable charge."}, {"member": "(0/-1)", "note": "0 is never the stable charge. Its own record has further notes. HSE06's, DD-r²SCAN's and HISS's rest on an extended curve.", "DD-r²SCAN": 0.07}, {"member": "(-1/-2)", "note": "Its own record has further notes.", "r²SCAN": 0.07}]}, {"quantity": "the classical barrier to capturing a hole, in eV, where the level is in the gap and the curves give one under 2.5", "methods_and_checks": ["DFT, in supercells of 120 to 224 sites, with the screened hybrid HSE06, r²SCAN with 1/ε∞ of exact exchange (DD-r²SCAN), the middle-range hybrid HISS and plain r²SCAN. Each has its own band edges and its own curves, along the line between the two charges' minima. A small v is a vacancy. These missed their lab check: half of 16 in HSE06 were 0.12 to 2.3 eV where the measured activation energy is under 0.09, so a high one doesn't show that the real capture is slow."], "members": [{"member": "(+1/0)", "note": "0 is never the stable charge. HSE06's, DD-r²SCAN's and r²SCAN's rest on an extended curve.", "HSE06": 0.04, "DD-r²SCAN": 0.01, "HISS": 0.01}, {"member": "(0/-1)", "note": "0 is never the stable charge. Its own record has further notes."}, {"member": "(-1/-2)", "note": "Its own record has further notes. HSE06's, HISS's and r²SCAN's rest on an extended curve.", "HSE06": 0.0, "HISS": 0.01, "r²SCAN": 0.0}]}]}